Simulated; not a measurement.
{"formula": "KPbCoCl5", "space_group": "C2/c", "property": "electric field gradients and quadrupole couplings", "method": {"name": "r²SCAN+U+rVV10 (U = 2.3 eV on Co)", "program": "dft", "known_error": "In our tests on 74 crystals, none a known magnet or with a U, 83 quadrupole couplings lay typically 10% from the measured ones, but small ones can be far off, and in four salts with nearly degenerate d orbitals Fe's Mössbauer splittings were mostly 1.6 to 3 times too large."}, "notes": ["The gradients are for atoms at rest. Vzz is the tensor's principal value of largest size. A coupling is the size of eQVzz/h, for the isotope's tabulated quadrupole moment Q (Stone, IAEA, INDC(NDS)-0833, 2021). A site's number counts its element's sites in the structure's order.", "Spin–orbit coupling is left out, which can move the gradients at and beside Pb. In our tests it moved some heavy elements' by next to nothing, and Bi's in Bi₂Se₃ by over half.", "We haven't compared a gradient at Pb with measurement, so the known error doesn't cover it.", "The gradients are those of the magnetic state, whose order, uneven filling of the orbitals or slight distortion can give a site a gradient or an asymmetry that the structure's symmetry forbids. Where it makes a site's atoms differ, the largest is given. An NQR line leaves out the hyperfine field of that order, which would split it.", "The remaining notes are on the crystal's structure and ground state.", "In our tests on five chlorides and bromides, the gap in r²SCAN with a U was up to 1.5 eV too narrow.", "With spin–orbit coupling a gap in r²SCAN+U+rVV10 is usually too narrow, so it needn't be nearer the real one than the gap without.", "r²SCAN+U+rVV10 can choose the wrong magnetic order, or give one to a crystal that really has none."], "caution": "Some of these results are doubtful; see the notes after them.", "structure": {"cell": {"a": 8.876, "b": 12.108, "c": 9.693, "beta": 112.74}, "sites": [["K", "4e", 0, 0.3602, 0.25], ["Pb", "4a", 0, 0, 0], ["Co", "4e", 0, 0.684, 0.25], ["Cl", "4e", 0, 0.1113, 0.25], ["Cl", "8f", 0.1351, 0.2093, 0.6421], ["Cl", "8f", 0.1639, 0.4272, 0.9408]], "relaxed_in": "r²SCAN+U+rVV10 (U = 2.3 eV on Co)", "starting_structure": "a calculated one from the Alexandria database"}, "values": {"sites": {"K": {"Vzz_1e21_V_per_m2": 2.09, "asymmetry": 0.48, "isotope": "39K", "quadrupole_coupling_size_MHz": 3.04, "highest_NQR_line_MHz": 1.58}, "Pb": {"Vzz_1e21_V_per_m2": -20.0, "asymmetry": 0.26}, "Co": {"Vzz_1e21_V_per_m2": 1.63, "asymmetry": 0.65, "isotope": "59Co", "quadrupole_coupling_size_MHz": 16.6, "highest_NQR_line_MHz": 3.4}, "Cl1": {"Vzz_1e21_V_per_m2": 5.44, "asymmetry": 1.0, "isotope": "35Cl", "quadrupole_coupling_size_MHz": 10.8, "highest_NQR_line_MHz": 6.2}, "Cl2": {"Vzz_1e21_V_per_m2": 8.99, "asymmetry": 0.5, "Vzz_axis": "at 14° to its shortest bond (to Co)", "isotope": "35Cl", "quadrupole_coupling_size_MHz": 17.8, "highest_NQR_line_MHz": 9.25}, "Cl3": {"Vzz_1e21_V_per_m2": 8.94, "asymmetry": 0.34, "Vzz_axis": "at 13° to its shortest bond (to Co)", "isotope": "35Cl", "quadrupole_coupling_size_MHz": 17.7, "highest_NQR_line_MHz": 9.0}}}, "ground_state": {"method": "r²SCAN+U+rVV10", "program": "dft", "energy_above_hull_meV_per_atom": 69, "magnetic_order": "antiferromagnetic"}, "notes_on_the_results": {"notes": ["By Löwdin's projections, Cl1's p orbital along the axis of Vzz holds 1.75 electrons, and the two across it 1.90 each on average; Cl2's p orbital along the axis of Vzz holds 1.77 electrons, and the two across it 1.92 each on average; Cl3's p orbital along the axis of Vzz holds 1.77 electrons, and the two across it 1.92 each on average. These counts move charge from anions to cations, so they compare only between sites with like neighbours, and to about 0.03 electron. In our tests an imbalance of under 0.2 electron followed the gradient poorly.", "Where the asymmetry is near 1, Vzz's sign and axis say little.", "The remaining notes are on the crystal's structure and ground state.", "The electrons with a U may settle in several states, and this is the lowest that a search found in this cell."]}, "run_times": {"this_property": ["r²SCAN+U+rVV10 single point with electric field gradients (16 atoms, 96 k-points, spin-polarised): 2.5 min on 16 vCPUs (Intel Xeon).", "r²SCAN+U+rVV10 single point (16 atoms, 96 k-points, spin-polarised): 89 s on 16 vCPUs (Intel Xeon).", "Together these used 63 vCPU-minutes."]}}